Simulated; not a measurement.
{"formula": "LiCdF3", "space_group": "P6_322", "property": "effective masses", "method": {"name": "r²SCAN without spin–orbit coupling or phonons, as the bare bands' conductivity masses, averaged over each edge's carriers at 300 K", "program": "The DFT code and BoltzTraP2 26.3.1", "known_error": "In our tests against HSE06 with spin–orbit coupling, r²SCAN's mean masses were 8% off for the electrons of 12 semiconductors and 13% off for the holes of nine, which were mostly too light."}, "notes": ["A carrier's mass is the harmonic mean over directions.", "The distance to the next band is the least at one k-point, among the states within 0.1 eV of the edge.", "The remaining notes are on the crystal's structure and ground state.", "The gap of a halide in r²SCAN is typically 25 to 35% too narrow, by our tests."], "values": {"electron_mass_mₑ": 0.56, "electron_masses_by_direction_mₑ": {"in the ab plane": 0.54, "along c": 0.59}, "electron_density_of_states_mass_mₑ": 0.55, "effective_density_of_conduction_states_at_300_K_per_cm3": 1e+19, "conduction_bottom_at": "Γ", "distance_to_the_next_conduction_band_eV": 4.45, "hole_mass_mₑ": 2.4, "hole_masses_by_direction_mₑ": {"in the ab plane": 2.3, "along c": 2.6}, "hole_density_of_states_mass_mₑ": 3.4, "effective_density_of_valence_states_at_300_K_per_cm3": 1.6e+20, "valence_top_at": "K", "distance_to_the_next_valence_band_eV": 0.25}, "structure": {"cell": {"a": 5.318, "c": 4.885}, "sites": [["Li", "2b", 0, 0, 0.25], ["Cd", "2c", "1/3", "2/3", 0.25], ["F", "6g", 0.2963, 0, 0]], "relaxed_in": "r²SCAN", "starting_structure": "a calculated one, made by putting other elements into a structure from the Materials Project or the Crystallography Open Database and relaxing it with the learned potential PET-OMat"}, "ground_state": {"method": "r²SCAN", "program": "dft", "energy_above_hull_meV_per_atom": 42, "magnetic_order": "none"}, "run_times": {"this_property": ["r²SCAN single point with band energies, 3 runs (10 atoms, 5×5×5 k-mesh): from 9 s (bands at 33 k-points) to 17 s (bands at 177 k-points) on 4 vCPUs (Intel Xeon), summing to 38 s.", "r²SCAN single point with band energies, 2 runs (10 atoms, 5×5×5 k-mesh, bands at 320 k-points): 5 to 21 s each on 16 vCPUs.", "BoltzTraP2, band interpolation and Boltzmann transport (10 atoms, 5 bands, 220 irreducible k-points): 4 s on 4 vCPUs (AMD EPYC).", "Together these used 9.7 vCPU-minutes."]}}